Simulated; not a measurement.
{"film": "amorphous In–Zn oxide (In:Zn = 5:1)", "defect": "one added H", "method": "Plane-wave PAW DFT in VASP 6.6.1, with the potentials In_d, Ga_d_GW, Zn, O and H, at 450 eV, in a periodic amorphous cell of about 72 metal atoms, made self-consistent at the one k-point (¼, ¼, ¼). Each run begins with a rough one in PBEsol, which in a charged cell gives a BRMIX warning, as it starts from neutral atoms. Every run is a single point at a structure that r²SCAN relaxed in our DFT code, in a cell that a learned potential had quenched. A defect's structure is a minimum from a search about one site. It needn't be the lowest there, nor its charge the stable one. The cell has one defect for about 100 O, and a uniform background cancels any charge. Its O are matched to the perfect film's by the least movement, which also names any vacant site, and a distance from the defect is from the nearest of that site and its H. The O K edge is the absorption of X-rays by one O's 1s electron, in the dipole approximation, as the mean of three polarisations. The cell is made self-consistent, without spin, with a whole 1s electron or half of one taken from that O and from the cell, in the meta-GGA r²SCAN or LAK. With that density held, the empty levels are found at four special k-points. A line's energy is its level, plus the cost in total energy of the whole hole in the same functional, plus one constant for each method, which puts crystalline ZnO's highest peak at 537.6 eV, the median of seven published spectra, which span 1.1 eV. Lines are Gaussians, 1 eV wide at half height, and there are no vibrations or excitations of a second electron. Everything is for 528 to 548 eV. The edge is where the cross-section first reaches 0.25 Mb, the mean energy is weighted by it, and a peak is a maximum that stands out by 3% of the highest. An initial-state shift is the depth of r²SCAN's 1s level with no hole, less the mean in the perfect cell. For that, the levels of the half of the atoms that lie furthest from the defect are aligned with the perfect cell's. The O is the hydroxyl's, or at a vacancy the one within 4 Å whose level the vacancy changes most, up or down. It's compared with the O at the same site of the perfect film. A film's spectrum would be the mean over all its O. The initial-state shifts aren't corrected for the charged defect's periodic images or background. In, Ga and Zn count as bonded to O within 2.65, 2.35 and 2.5 Å, and to H within 2.45, 2.2 and 2.25, and H to O within 1.3.", "film's_making": "The film is modelled by 7 cubic, periodic and stoichiometric cells of 174 atoms, with no surface and no hydrogen of their own. A learned potential cooled each from a melt, at 30 K/ps from 1,900 to 700 K, at no pressure. Most compositions were cooled more slowly, but those like this one then tend to crystallise. 1 more of this film's cells was dropped for beginning to crystallise. r²SCAN relaxed the cells to zero pressure, though a cube keeps a shear stress of about 1 GPa, and aged them: it put a vacancy (neutral, and +2) or a proton at each O, or a hydride beside each metal atom, relaxed, undid that and relaxed again, and kept any form that was over 0.04 eV lower with no O–O or metal–metal bond. A wider search can still find lower ones. A sputtered or ALD film isn't made so, and its structure may differ.", "known_errors": "At three sites in r²SCAN with a whole hole, a 3×3×3 mesh in place of the four k-points changed the cross-section by 1% on average, and moved the edge and peaks by at most 0.1 eV, though a faint peak can come or go. No larger cell was tried, and no second code has repeated a spectrum.", "lab_check": "Six measured peaks of crystalline β-Ga₂O₃, In₂O₃ and Mg(OH)₂ were compared with our nearest ones. On the scale that we had fixed beforehand, from the highest peaks of ZnO and MgO, r²SCAN's with a whole hole were 1.0 eV off on average, or 30% of the peaks' spacing, which misses our bar of 15%. That matched different peaks of MgO, so after seeing the spectra we set the scale here on ZnO alone. On it the miss is 0.5 eV (15%) with a whole hole in either functional, which is no fresh test. Half a hole does as well on the oxides, but gives no separate first peak in the hydroxide. The heights weren't checked, and we found no measured spectrum of a film like these or of a defect.", "series": "O K edges: added H atoms in amorphous In–Zn oxide (In:Zn = 5:1)", "cell": {"name": "cell 2, site 81", "atoms_with_no_defect": "In60 Zn12 O102", "side_Å": 13.31, "film's_density_g/cm³": 6.63}, "charge": "+1", "hydrogen_is": "a hydroxyl", "atoms_within_4_Å_of_the_defect_or_described_below,_by_their_numbers_in_this_cell,_xyz_in_Å": "H 174: 0.00 0.00 0.00; O 141: -0.63 -0.53 -0.53; O 81: 1.08 1.14 1.25; O 120: 1.49 0.84 -1.63; In 47: -2.31 0.56 0.54; In 30: 2.50 0.16 0.07; O 97: -1.32 2.18 -0.61; In 2: -0.50 1.09 -2.34; O 132: -1.47 -0.02 2.32; In 24: -0.02 -2.80 -0.14; O 93: 2.12 -1.86 0.64; In 57: 0.38 0.69 3.16; O 125: -2.12 -2.71 0.05; In 17: 0.13 3.56 0.23; O 98: 0.70 -2.75 -2.21; In 42: 1.95 -1.07 -2.84; O 169: -0.22 -3.04 2.02; Zn 61: -2.86 -1.87 -1.47; O 74: 0.15 -0.48 -3.78; O 131: -3.77 -0.27 -0.77; In 4: 1.85 -2.23 2.68; In 10: -1.66 -1.92 3.07", "about_this_form": ["A wider search in r²SCAN has since found a lower form at this site and charge."], "O": "atom 141", "is": "a hydroxyl's O", "neighbours_(and_how_many_O_each_metal_has)": "In at 2.27 Å (5 O), In at 2.39 Å (6 O), In at 2.43 Å (6 O); H at 0.976 Å", "from_the_defect_Å": 0.98, "in_the_perfect_film": "Zn at 2.08 Å (4 O), In at 2.18 Å (5 O), In at 2.20 Å (6 O), In at 2.35 Å (6 O)", "moved_from_there_Å": 0.37, "initial-state_shift_in_r²SCAN_eV": 0.63, "of_which_the_change_from_the_perfect_film_eV": 1.12, "absorption_in_the_perfect_film": {"cross-section_in_Mb_at_every_0.5_eV_from_528_eV": {"r²SCAN, whole hole": "0.00 0.00 0.00 0.01 0.04 0.10 0.22 0.38 0.54 0.75 0.85 0.80 0.70 0.64 0.63 0.52 0.53 0.72 0.93 1.07 1.07 0.86 0.62 0.50 0.47 0.45 0.40 0.35 0.30 0.27 0.24 0.24 0.25 0.26 0.29 0.34 0.38 0.42 0.43 0.41 0.41", "r²SCAN, half a hole": "0.00 0.00 0.02 0.04 0.09 0.17 0.28 0.39 0.61 0.83 0.89 0.82 0.71 0.70 0.66 0.61 0.69 0.83 1.01 1.21 1.28 1.09 0.87 0.77 0.70 0.61 0.50 0.42 0.37 0.32 0.30 0.29 0.28 0.30 0.35 0.40 0.44 0.47 0.46 0.46 0.47", "LAK, whole hole": "0.00 0.00 0.00 0.01 0.04 0.11 0.24 0.38 0.53 0.73 0.81 0.79 0.71 0.64 0.60 0.51 0.54 0.72 0.91 1.03 1.00 0.80 0.58 0.48 0.46 0.45 0.40 0.34 0.30 0.26 0.23 0.24 0.26 0.26 0.29 0.34 0.38 0.42 0.43 0.41 0.40"}, "peaks_in_eV_(and_Mb)": {"r²SCAN, whole hole": "533.0 (0.85), 537.7 (1.09)", "r²SCAN, half a hole": "532.9 (0.89), 537.9 (1.29)", "LAK, whole hole": "533.0 (0.82), 537.7 (1.04)"}, "edge_eV": {"r²SCAN, whole hole": 531.08, "r²SCAN, half a hole": 530.85, "LAK, whole hole": 531.04}, "mean_energy_eV": {"r²SCAN, whole hole": 538.18, "r²SCAN, half a hole": 538.27, "LAK, whole hole": 538.19}}, "absorption_with_the_defect": {"cross-section_in_Mb_at_every_0.5_eV_from_528_eV": {"r²SCAN, whole hole": "0.00 0.00 0.00 0.00 0.00 0.00 0.00 0.02 0.05 0.12 0.27 0.46 0.65 0.87 1.03 1.14 1.15 1.12 0.99 0.88 0.91 0.96 0.95 0.82 0.64 0.52 0.47 0.46 0.46 0.44 0.37 0.31 0.29 0.26 0.25 0.26 0.27 0.28 0.30 0.35 0.40", "r²SCAN, half a hole": "0.00 0.00 0.00 0.00 0.00 0.00 0.01 0.04 0.08 0.17 0.28 0.42 0.64 0.77 0.72 0.63 0.71 0.89 0.94 1.00 1.13 1.27 1.33 1.21 0.98 0.80 0.72 0.70 0.68 0.56 0.45 0.40 0.36 0.34 0.31 0.30 0.30 0.31 0.35 0.42 0.44", "LAK, whole hole": "0.00 0.00 0.00 0.00 0.00 0.00 0.00 0.01 0.04 0.10 0.23 0.41 0.59 0.84 1.08 1.24 1.22 1.11 1.00 0.86 0.83 0.86 0.89 0.83 0.66 0.52 0.46 0.44 0.44 0.44 0.39 0.32 0.29 0.26 0.25 0.26 0.26 0.27 0.29 0.33 0.39"}, "peaks_in_eV_(and_Mb)": {"r²SCAN, whole hole": "535.7 (1.15), 538.6 (0.97)", "r²SCAN, half a hole": "534.5 (0.77), 538.9 (1.33)", "LAK, whole hole": "535.7 (1.26), 539.0 (0.89)"}, "edge_eV": {"r²SCAN, whole hole": 532.93, "r²SCAN, half a hole": 532.86, "LAK, whole hole": 533.05}, "mean_energy_eV": {"r²SCAN, whole hole": 538.75, "r²SCAN, half a hole": 539.33, "LAK, whole hole": 538.75}}, "change_from_the_perfect_film_eV": {"edge": {"r²SCAN, whole hole": 1.85, "r²SCAN, half a hole": 2.01, "LAK, whole hole": 2.01}, "mean energy": {"r²SCAN, whole hole": 0.57, "r²SCAN, half a hole": 1.06, "LAK, whole hole": 0.56}}, "run_times": ["r²SCAN ground state, with core levels and field gradients, in VASP, 2 runs (174 to 175 atoms): 474 to 627 s each on 16 vCPUs (AMD EPYC, Intel Xeon).", "r²SCAN single point with a core hole, and its absorption at that density, in VASP, 2 runs (174 to 175 atoms): 1,905 to 2,212 s each on 16 vCPUs (AMD EPYC, Intel Xeon).", "r²SCAN single point with half a core hole, and its absorption at that density, in VASP, 2 runs (174 to 175 atoms): 2,019 to 2,029 s each on 16 vCPUs (AMD EPYC).", "LAK single point with a core hole, and its absorption at that density, in VASP, 2 runs (174 to 175 atoms): 2,557 to 2,637 s each on 16 vCPUs (AMD EPYC).", "LAK ground state, with core levels and field gradients, in VASP, 2 runs (174 to 175 atoms): 873 to 980 s each on 16 vCPUs (AMD EPYC)."]}